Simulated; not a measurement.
{"formula": "VAl5", "space_group": "P6_322", "property": "magnetic ground state among collinear orders", "method": {"name": "r²SCAN", "program": "dft", "known_error": "On metals of V to Ni other than oxides and halides in our tests, it told rightly whether a magnet has a net moment or is an antiferromagnet in 82 of 96, made strong magnets' net moments 14% too large on average, and gave moments to 13 of 22 that have no magnetic order. Its competing phases and elements may have used one too. Put on one zero, their energies agreed within 0.13 meV per atom in nine of ten, but about one magnetic run in fifty ended in another state."}, "notes": ["The moments are spins alone, and a site's is that within a sphere whose radius is about 0.4 of its atom's shortest bond.", "A label such as Al3 counts that element's sites, in the structure's order.", "r²SCAN can give a metal moments that are too large, or that the real one lacks, and can choose the wrong order."], "caution": "Some of these results are doubtful; see the notes after them.", "structure": {"cell": {"a": 4.859, "c": 8.862}, "sites": [["V", "2c", "1/3", "2/3", 0.25], ["Al", "2b", 0, 0, 0.25], ["Al", "2d", "1/3", "2/3", 0.75], ["Al", "6g", 0.6616, 0, 0]], "relaxed_in": "r²SCAN", "starting_structure": "a calculated one from the Alexandria database"}, "values": {"magnetic_order": "antiferromagnetic", "kind_of_order_is_decided_in_this_method": true, "net_moment_μB_per_formula_unit": 0.0, "site_moments_μB": {"V": [1.16, -1.16], "Al3": [0.03, -0.03, 0.0]}, "list_of_orders": [{"order": "spins opposed in 2/3 of the V–V pairs at 4.85 Å and half at 5.23 Å", "energy_meV_per_magnetic_atom": -1.1}, {"order": "the ground state's order (spins opposed in 2/3 of the V–V pairs at 4.85 Å and 2/3 at 5.23 Å)", "energy_meV_per_magnetic_atom": -0.4}, {"order": "parallel spins (0.7 μB on V)", "energy_meV_per_magnetic_atom": 0}, {"order": "spins opposed in none of the V–V pairs at 4.85 Å and half at 5.23 Å (0.8 μB on V)", "energy_meV_per_magnetic_atom": 8.0}]}, "ground_state": {"method": "r²SCAN", "program": "dft", "energy_above_hull_meV_per_atom": 50}, "notes_on_the_results": {"notes": ["By their coarse meshes of k-points, the list's energies can be several meV off.", "Spins are opposed in 2/3 of the V–V pairs at 4.86 Å and in 2/3 at 5.24 Å. The spins form alternating (110) layers, 2.4 Å apart.", "This is the lowest state found from seven collinear starts. The list's distances and energies, per V, are from rougher runs with fewer k-points, on the structure relaxed from parallel spins. With the two compared states relaxed and with the full k-points, this state lies 5.1 meV per V below parallel spins. The order that is lowest in the list has no final run to set against this one, so the pattern of the opposed spins is in doubt. The list leaves out further states, from +10.7 up.", "In its magnetic order, a distortion strains the crystal by up to 0.7% and shifts atoms by up to 0.02 Å, which is averaged out in the structure that is given."]}}